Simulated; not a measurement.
{"formula": "Zr2Ir2Al", "space_group": "Immm", "property": "Bader charges", "method": {"name": "r²SCAN, with Bader's analysis of the density", "program": "our DFT code", "known_error": "In our tests on over 100 crystals, our DFT code's and VASP's mean charges of an element differed by 0.01 e in the median, and by about 0.3 e at most, in perchlorates, where our DFT code's match a calculation with all the electrons."}, "notes": ["A Bader charge is not an oxidation state: in a salt it's usually smaller, and in an alloy it also counts how the atoms share the space.", "Our own script averages the atoms' charges, and gives any maximum of the density on a bond between two like atoms of a non-metal or metalloid to those atoms.", "Electrons between the atoms, as in an electride, count as an atom's unless the density has a maximum there.", "The values leave out spin–orbit coupling."], "values": {"mean_charges_e": {"Zr": 1.67, "Ir": -2.54, "Al": 1.75}, "mean_basin_volumes_Å3": {"Zr": 14.0, "Ir": 27.2, "Al": 7.8}}, "structure": {"cell": {"a": 4.122, "b": 5.58, "c": 7.852}, "sites": [["Zr", "4i", 0, 0, 0.3008], ["Ir", "4g", 0, 0.2609, 0], ["Al", "2b", 0, 0.5, 0.5]], "relaxed_in": "r²SCAN", "starting_structure": "a calculated one from the Alexandria database"}, "ground_state": {"method": "r²SCAN", "program": "our DFT code", "energy_above_hull_meV_per_atom": 53, "magnetic_order": "none"}, "run_times": {"this_property": ["Our DFT code, r²SCAN single point with Bader charges (5 atoms, 1,152 k-points): 21 s on 4 vCPUs (AMD EPYC)."]}}